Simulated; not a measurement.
{"formula": "SnV3S6", "space_group": "P6_322", "property": "relaxed structure and formation energy", "method": {"name": "r²SCAN", "program": "dft", "known_error": "On magnetic metals in our tests, it missed measured formation enthalpies by 0.08 eV per atom and volumes by 2% on average. Its competing phases and elements may have used any of our builds. Put on one zero, their energies agreed within 0.13 meV per atom in nine of ten, but about one magnetic run in fifty ended in another state."}, "notes": ["A learned potential took the relaxation's first steps, and DFT finished it. No distortion of lower symmetry was looked for, except any that an order of spins or orbitals brings, so the crystal may be unstable against one.", "The values with spin–orbit coupling rest on a further run, with no atom moved and the spins started along c. All the others leave it out.", "The hull is built from a list of measured and predicted phases of these elements, in the same method. Most of those were relaxed by a learned potential and then loosely by DFT, which in a few left the potential's cell as it was.", "In our tests the cohesive energies of 22 transition metals missed by 0.4 eV per atom on average, and a compound carries its elements' errors in proportion.", "The states at the Fermi level are averaged over about 0.1 eV.", "A label such as V1 counts that element's sites, in the structure's order.", "Through its 6 S, Sn shares faces with 2 V, and corners with 12 V. Through its 6 S, V1 shares edges with 6 V, and corners with 6 Sn. Through its 6 S, V2 shares a face with 1 Sn, edges with 6 V, and corners with 3 Sn.", "The formation energy is relative to grey Sn, bcc V and orthorhombic S₈.", "Without a U, r²SCAN can turn an insulating sulfide or selenide with moments into a metal, as r²SCAN did GaV₄S₈ in our tests, though most such metals had no gap in HSE06 either.", "r²SCAN can give a metal moments that are too large, or that the real one lacks, and can choose the wrong order."], "caution": "Some of these results are doubtful; see the notes after them.", "values": {"formation_energy_eV_per_atom": -0.983, "energy_above_hull_meV_per_atom": 77, "cohesive_energy_eV_per_atom": 4.48, "band_gap_eV": 0.0, "states_at_fermi_level_per_eV_per_atom": 0.38, "unenhanced_sommerfeld_coefficient_mJ_per_K2_per_mol_of_atoms": 0.9, "density_g_per_cm3": 3.95, "volume_Å3_per_atom": 19.49, "magnetic_order": "antiferromagnetic", "kind_of_order_is_decided_in_this_method": true, "net_moment_μB_per_formula_unit": 0.0, "formation_energy_with_spin_orbit_eV_per_atom": -0.98, "band_gap_with_spin_orbit_eV": 0.0, "states_at_fermi_level_with_spin_orbit_per_eV_per_atom": 0.38, "dimensions_of_bonding": 3, "is_polar": false, "nearest_neighbours_Å": {"V–S": 2.36, "Sn–S": 2.83}, "neighbours": {"Sn": "6 S at 2.83 Å", "V1": "6 S at 2.37 Å and 6 V at 3.24 Å [VS₆ trigonal prism]", "V2": "6 S (3 at 2.36 and 3 at 2.37 Å) and 6 V at 3.24 Å [VS₆ trigonal prism]", "S": "3 V (1 at 2.36 and 2 at 2.37 Å) and 1 Sn at 2.83 Å"}, "shortest_distances_of_other_pairs_Å": {"Sn–V": 3.57}, "lowest_mixture_of_other_formulas": [{"formula": "V3S4", "space_group": "C2/m", "share_of_atoms": 0.7, "formation_energy_eV_per_atom": -1.304, "structure_is_from": "the Materials Project"}, {"formula": "SnS2", "space_group": "P-3m1", "share_of_atoms": 0.3, "formation_energy_eV_per_atom": -0.492, "structure_is_from": "the Materials Project"}], "energy_above_that_mixture_meV_per_atom": 77}, "structure": {"cell": {"a": 5.619, "c": 14.255}, "sites": [["Sn", "2c", "1/3", "2/3", 0.25], ["V", "2a", 0, 0, 0], ["V", "4f", "1/3", "2/3", 0.5007], ["S", "12i", -0.0001, 0.333, 0.3984]], "relaxed_in": "r²SCAN", "before_relaxation": {"source": "a guess, made by putting other elements into another crystal's structure, and relaxing or resizing it with learned potentials", "space_group": "P6_322", "cell": {"a": 5.584, "c": 14.367}, "sites": [["Sn", "2c", "1/3", "2/3", 0.25], ["V", "2a", 0, 0, 0], ["V", "4f", "1/3", "2/3", 0.5013], ["S", "12i", 0.0011, 0.3334, 0.3988]]}}, "notes_on_the_results": {"notes": ["Another structure of this formula, one built by analogy with a form of SnTa₃S₆, in space group P6_3/mcm, lies 2 meV per atom below the crystal, which counts as a tie, and has nearly the same volume.", "The relaxed crystal is itself among the listed phases, one built by analogy with a form of SnNb₃S₆.", "In its magnetic order, a distortion strains the crystal by up to 0.4% and shifts atoms by up to 0.02 Å, which is averaged out in the structure that is given."]}, "run_times": {"relaxation_and_ground_state": ["The learned potential PET-OMat, first guess at the structure, which DFT may not use (20 atoms): 7 s on 4 vCPUs (Intel Xeon).", "r²SCAN single point, 4 runs (20 atoms): from 19 s (147 k-points, light settings) to 61 s (32 k-points, spin-polarised) on 4 vCPUs (Intel Xeon), summing to 2.3 min.", "r²SCAN single point, 21 runs: from 10 s (20 atoms, 324 k-points) to 6.3 min (40 atoms, 200 k-points, spin-polarised) on 16 vCPUs, summing to 18 min.", "r²SCAN relaxation, 5 runs: from 10 s (20 atoms, 147 k-points, 5 steps) to 48 s (40 atoms, 48 k-points, spin-polarised, 6 steps) on 16 vCPUs, summing to 1.8 min.", "r²SCAN single point with band energies (40 atoms, 200 k-points, bands at 90 k-points, spin-polarised): 4.0 min on 16 vCPUs (Intel Xeon).", "r²SCAN single point with density of states (40 atoms, 30 k-points, 240-point k-mesh for the density of states, spin-polarised): 78 s on 16 vCPUs (AMD EPYC).", "r²SCAN+SOC single point with density of states (40 atoms, 30 k-points, 240-point k-mesh for the density of states): 7.2 min on 16 vCPUs (Intel Xeon).", "Together these used 8.8 vCPU-hours."]}}